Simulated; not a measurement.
{"material": "ZrB₂ on 3C-SiC(110)", "family": "contacts to silicon carbide", "design": {"semiconductor": "3C-SiC", "face": "(110)", "contact": "ZrB2"}, "name": "ZrB₂ on 3C-SiC(110)", "semiconductor": "3C-SiC", "semiconductor_face": "(110)", "contact": "ZrB2", "contact_structure": "AlB₂ type", "contact_space_group": "P6/mmm", "spin": "none, so any magnetic order is left out", "terminating_element": null, "segregated_element": null, "method": "Periodic cells of alternating semiconductor and contact, each with two interfaces and its own orientation of the contact, which takes the strain. The learned potential PET-MAD chose each cell's endings and arrangement. Our DFT code then relaxed all but the semiconductor's middle in r²SCAN (PAW, 480 eV). A barrier joins r²SCAN's Fermi level to the bulk's HSE06 band edges through the electrostatic potential in that middle, with spin–orbit coupling in the valence edge. It and the interface energy are means of the cell's two interfaces. The interface energy is against the bulk semiconductor and the strained contact, whose strain energy is the learned potential's, at the chemical potentials given, which are in the middle of any range that is left free, and against the pure element for any added atoms. That with no reservoir has each cell at the potentials that favour it least, of those that the two crystals allow. A relaxation has settled once its forces are under 0.12 eV/Å and the next step promises under 0.03 eV, or once they are under 0.35 eV/Å and two steps have gained under 0.03 eV.", "check_against_measurements": {"summary": "This method failed its comparison with measurements on such contacts. Against 8 published barriers of cleanly laid or reacted contacts on bare 6H-SiC, it was 0.39 eV off (root mean square), and 0.18 eV too high on average. Seven more, on oxygen-covered 3C-SiC, were 0.71 eV too low. Over all 15, the difference between two contacts was 0.51 eV off, which is worse than the 0.41 eV of predicting none, and had the right sign in only 12 of 23 pairs that differ by 0.2 eV or more. Most compounds, and interface energies, are unchecked. The calculated gaps are 0.11 to 0.14 eV under the measured ones in Hara's thesis (Kyoto University). So these values are this method's, and aren't known to be a real contact's.", "properties": {}}, "notes": ["every interface is clean and at 0 K; the search lets the outer 3 to 4 Å of each crystal mix, which for a reactive metal can take up most or all of the contact, as that may be only 11 Å thick", "the search is short and can miss the lowest arrangement, and the barriers have no image lowering or band bending", "the k-mesh is shifted to leave out the zone's centre, so states at a band's very edge aren't sampled; a negative barrier means that the Fermi level lies in the band, and its size is rough", "VASP supplied the band edges' small steps from the k-mesh to the true extrema, and the spin–orbit shift"], "electron_barrier_eV": 0.82, "hole_barrier_eV": 1.4, "hse06_band_gap_eV": 2.22, "interface_energy_J_per_m2": 3.3, "interface_energy_with_no_reservoir_J_per_m2": 3.48, "values_are": "means over the cells", "cells_without_a_result": 0, "barrier_standard_error_eV": 0.19, "barrier_standard_error_is": "from the 0.27 eV by which such a contact's cells usually scatter", "chemical_potentials_against_the_elements_eV": {"Si": -0.36, "C": -0.36, "Zr": -1.6, "B": -0.8}, "cells": [{"contact_face": "(10-11)", "contact_strains_percent": [-2.8, -3.0], "area_angstrom2": 53.6, "formula": "C48B45Si48Zr24", "electron_barrier_eV": 0.88, "hole_barrier_eV": 1.34, "interface_energy_J_per_m2": 3.06, "rough_electron_barriers_at_the_semiconductors_upper_and_lower_faces_from_the_field_in_its_middle_eV": [0.8, 0.96], "k_mesh": [4, 4, 1], "largest_force_eV_per_angstrom": 0.04, "relaxation_settled": true, "thickest_mixed_layer_angstrom": 0.0, "contact_atoms": 69, "contact_atoms_over_3.6_angstrom_from_the_semiconductors": 48, "structure_from_the_learned_potential": {"lattice_angstrom": [[6.157, 0.0, 0.0], [0.0, 8.707, 0.0], [-0.005, -2.74, 31.951]], "species": ["B", "B", "B", "B", "Zr", "Zr", "Zr", "Zr", "B", "B", "B", "B", "B", "B", "B", "B", "Zr", "Zr", "Zr", "Zr", "B", "B", "C", "C", "Si", "Si", "Si", "Si", "C", "C", "Si", "Si", "C", "C", "C", "C", "Si", "Si", "Si", "C", "Si", "C", "Si", "C", "Si", "C", "Si", "C", "Si", "C", "Si", "C", "Si", "C", "Si", "C", "Si", "C", "Si", "C", "Si", "C", "Si", "C", "Si", "C", "Si", "C", "Si", "C", "Si", "C", "Si", "C", "Si", "C", "Si", "C", "Si", "C", "Si", "C", "Si", "C", "Si", "C", "Si", "C", "Si", "C", "Si", "C", "Si", "C", "Si", "C", "Si", "C", "Si", "C", "Si", "C", "Si", "C", "C", "Si", "Si", "C", "Si", "C", "C", "C", "Si", "Si", "C", "C", "Si", "Si", "B", "B", "B", "Zr", "Zr", "Zr", "Zr", "B", "B", "B", "B", "B", "B", "B", "B", "Zr", "Zr", "Zr", "Zr", "B", "B", "B", "B", "B", "B", "B", "B", "Zr", "Zr", "Zr", "Zr", "B", "B", "B", "B", "B", "B", "B", "B", "Zr", "Zr", "Zr", "Zr", "B", "B", "B", "B"], "cartesian_positions_angstrom": [[4.619, 4.192, -13.03], [1.54, 4.192, -13.03], [0.002, 8.555, -13.009], [3.08, 8.555, -13.009], [4.619, 6.647, -12.717], [1.54, 6.647, -12.717], [3.081, 2.286, -12.632], [0.002, 2.286, -12.632], [0.001, 4.723, -12.33], [3.079, 4.723, -12.33], [1.541, 0.386, -12.254], [4.619, 0.386, -12.254], [0.001, 5.846, -10.958], [3.08, 5.846, -10.958], [1.539, 1.506, -10.823], [4.617, 1.506, -10.823], [0.002, 8.334, -10.406], [3.081, 8.334, -10.406], [4.619, 4.009, -10.406], [1.541, 4.009, -10.406], [1.54, 6.344, -10.339], [4.619, 6.344, -10.34], [0.002, 3.189, -8.603], [3.08, 3.189, -8.603], [4.619, 2.036, -8.567], [1.54, 2.036, -8.567], [1.539, 6.676, -8.379], [4.617, 6.676, -8.379], [-0.001, 7.673, -8.271], [3.078, 7.673, -8.271], [0.0, 4.301, -7.031], [3.079, 4.301, -7.031], [1.539, 5.39, -6.976], [4.617, 5.39, -6.976], [4.618, 1.107, -6.911], [1.539, 1.108, -6.911], [3.078, 0.033, -6.85], [0.0, 0.033, -6.85], [4.618, 6.503, -5.399], [3.079, 3.285, -5.409], [4.618, 2.21, -5.389], [3.079, 7.604, -5.354], [1.539, 6.503, -5.399], [6.157, 3.285, -5.409], [1.539, 2.211, -5.389], [6.157, 7.604, -5.354], [0.0, 0.0, -3.848], [4.618, 5.442, -3.848], [0.0, 4.354, -3.848], [4.618, 1.088, -3.848], [3.079, 0.0, -3.848], [1.539, 5.442, -3.848], [3.079, 4.354, -3.848], [1.539, 1.088, -3.848], [1.539, 2.177, -2.309], [0.0, 7.619, -2.309], [1.539, 6.531, -2.309], [0.0, 3.265, -2.309], [4.618, 2.177, -2.309], [3.079, 7.619, -2.309], [4.618, 6.531, -2.309], [3.079, 3.265, -2.309], [3.079, 4.354, -0.77], [1.539, 1.088, -0.77], [3.079, 0.0, -0.77], [1.539, 5.442, -0.77], [6.157, 4.354, -0.77], [4.618, 1.088, -0.77], [6.157, 0.0, -0.77], [4.618, 5.442, -0.77], [4.618, 6.531, 0.77], [3.079, 3.265, 0.77], [4.618, 2.177, 0.77], [3.079, 7.619, 0.77], [1.539, 6.531, 0.77], [0.0, 3.265, 0.77], [1.539, 2.177, 0.77], [0.0, 7.619, 0.77], [0.0, 0.0, 2.309], [4.618, 5.442, 2.309], [0.0, 4.354, 2.309], [4.618, 1.088, 2.309], [3.079, 0.0, 2.309], [1.539, 5.442, 2.309], [3.079, 4.354, 2.309], [1.539, 1.088, 2.309], [1.539, 2.177, 3.848], [0.0, 7.619, 3.848], [1.539, 6.531, 3.848], [0.0, 3.265, 3.848], [4.618, 2.177, 3.848], [3.079, 7.619, 3.848], [4.618, 6.531, 3.848], [3.079, 3.265, 3.848], [3.076, 4.34, 5.406], [1.54, 1.102, 5.395], [3.083, 0.018, 5.381], [1.539, 5.431, 5.364], [0.002, 4.34, 5.406], [4.618, 1.111, 5.4], [-0.004, 0.018, 5.381], [4.618, 5.423, 5.367], [1.539, 6.536, 6.882], [6.144, 7.591, 6.885], [3.092, 7.59, 6.885], [4.618, 6.497, 6.907], [1.539, 2.161, 6.989], [0.008, 3.254, 6.988], [4.618, 2.181, 6.996], [3.07, 3.255, 6.989], [1.539, 5.494, 8.365], [4.62, 5.412, 8.391], [6.151, 8.646, 8.43], [3.086, 8.645, 8.43], [1.54, 1.035, 8.456], [4.618, 1.095, 8.492], [0.046, 4.443, 8.509], [3.035, 4.447, 8.509], [1.534, 3.592, 10.334], [6.149, 8.001, 10.359], [3.082, 8.002, 10.359], [3.048, 1.719, 10.406], [0.023, 1.718, 10.408], [4.615, 6.076, 10.492], [1.537, 6.119, 10.522], [3.019, 4.19, 10.895], [0.052, 4.193, 10.899], [1.536, 8.535, 11.032], [4.615, 8.507, 11.038], [4.614, 0.972, 12.351], [3.076, 5.311, 12.354], [6.152, 5.311, 12.355], [1.536, 0.958, 12.383], [4.613, 3.407, 12.679], [1.535, 3.403, 12.726], [3.076, 7.749, 12.791], [6.152, 7.749, 12.791], [6.152, 1.502, 13.077], [3.075, 1.501, 13.077], [4.613, 5.83, 13.09], [1.535, 5.839, 13.105], [1.536, 6.925, 14.577], [4.614, 6.922, 14.573], [3.079, 2.583, 14.535], [6.149, 2.583, 14.535], [4.614, 0.672, 14.927], [1.536, 0.674, 14.931], [6.152, 5.022, 14.911], [3.076, 5.022, 14.912], [3.075, 7.461, 15.305], [6.153, 7.461, 15.305], [4.614, 3.117, 15.26], [1.535, 3.117, 15.267], [3.075, 8.538, 16.757], [6.152, 8.538, 16.757], [4.614, 4.197, 16.724], [1.536, 4.196, 16.724], [6.153, 2.275, 17.078], [3.075, 2.275, 17.078], [1.535, 6.634, 17.12], [4.614, 6.634, 17.12], [4.613, 0.363, 17.482], [1.535, 0.363, 17.482], [6.153, 4.735, 17.457], [3.074, 4.735, 17.457]]}, "structure_relaxed_in_r2scan": {"lattice_angstrom": [[6.157, 0.0, 0.0], [0.0, 8.707, 0.0], [-0.003, -2.637, 32.019]], "species": ["B", "B", "B", "B", "Zr", "Zr", "Zr", "Zr", "B", "B", "B", "B", "B", "B", "B", "B", "Zr", "Zr", "Zr", "Zr", "B", "B", "C", "C", "Si", "Si", "Si", "Si", "C", "C", "Si", "Si", "C", "C", "C", "C", "Si", "Si", "Si", "C", "Si", "C", "Si", "C", "Si", "C", "Si", "C", "Si", "C", "Si", "C", "Si", "C", "Si", "C", "Si", "C", "Si", "C", "Si", "C", "Si", "C", "Si", "C", "Si", "C", "Si", "C", "Si", "C", "Si", "C", "Si", "C", "Si", "C", "Si", "C", "Si", "C", "Si", "C", "Si", "C", "Si", "C", "Si", "C", "Si", "C", "Si", "C", "Si", "C", "Si", "C", "Si", "C", "Si", "C", "Si", "C", "C", "Si", "Si", "C", "Si", "C", "C", "C", "Si", "Si", "C", "C", "Si", "Si", "B", "B", "B", "Zr", "Zr", "Zr", "Zr", "B", "B", "B", "B", "B", "B", "B", "B", "Zr", "Zr", "Zr", "Zr", "B", "B", "B", "B", "B", "B", "B", "B", "Zr", "Zr", "Zr", "Zr", "B", "B", "B", "B", "B", "B", "B", "B", "Zr", "Zr", "Zr", "Zr", "B", "B", "B", "B"], "cartesian_positions_angstrom": [[4.618, 4.153, -13.066], [1.54, 4.16, -13.068], [0.001, 8.507, -13.028], [3.079, 8.507, -13.028], [4.618, 6.607, -12.729], [1.54, 6.607, -12.728], [3.079, 2.244, -12.635], [0.001, 2.244, -12.635], [0.001, 4.672, -12.345], [3.079, 4.672, -12.345], [1.54, 0.335, -12.265], [4.618, 0.337, -12.269], [-0.001, 5.804, -10.99], [3.081, 5.804, -10.99], [1.54, 1.463, -10.839], [4.618, 1.458, -10.833], [0.001, 8.256, -10.426], [3.079, 8.256, -10.426], [4.618, 3.966, -10.414], [1.54, 3.97, -10.41], [1.54, 6.301, -10.36], [4.618, 6.308, -10.363], [0.001, 3.188, -8.588], [3.079, 3.188, -8.588], [4.618, 2.05, -8.528], [1.54, 2.049, -8.525], [1.54, 6.688, -8.383], [4.618, 6.693, -8.384], [0.002, 7.687, -8.278], [3.078, 7.687, -8.278], [0.001, 4.305, -7.023], [3.078, 4.305, -7.023], [1.54, 5.396, -6.988], [4.618, 5.396, -6.991], [4.618, 1.105, -6.899], [1.54, 1.105, -6.897], [3.079, 0.038, -6.846], [0.0, 0.038, -6.846], [4.618, 6.509, -5.402], [3.079, 3.287, -5.404], [4.618, 2.21, -5.384], [3.079, 7.606, -5.357], [1.539, 6.509, -5.401], [6.157, 3.287, -5.404], [1.539, 2.211, -5.383], [6.157, 7.606, -5.357], [0.0, 0.0, -3.848], [4.618, 5.442, -3.848], [0.0, 4.354, -3.848], [4.618, 1.088, -3.848], [3.079, 0.0, -3.848], [1.539, 5.442, -3.848], [3.079, 4.354, -3.848], [1.539, 1.088, -3.848], [1.539, 2.177, -2.309], [0.0, 7.619, -2.309], [1.539, 6.531, -2.309], [0.0, 3.265, -2.309], [4.618, 2.177, -2.309], [3.079, 7.619, -2.309], [4.618, 6.531, -2.309], [3.079, 3.265, -2.309], [3.079, 4.354, -0.77], [1.539, 1.088, -0.77], [3.079, 0.0, -0.77], [1.539, 5.442, -0.77], [6.157, 4.354, -0.77], [4.618, 1.088, -0.77], [6.157, 0.0, -0.77], [4.618, 5.442, -0.77], [4.618, 6.531, 0.77], [3.079, 3.265, 0.77], [4.618, 2.177, 0.77], [3.079, 7.619, 0.77], [1.539, 6.531, 0.77], [0.0, 3.265, 0.77], [1.539, 2.177, 0.77], [0.0, 7.619, 0.77], [0.0, 0.0, 2.309], [4.618, 5.442, 2.309], [0.0, 4.354, 2.309], [4.618, 1.088, 2.309], [3.079, 0.0, 2.309], [1.539, 5.442, 2.309], [3.079, 4.354, 2.309], [1.539, 1.088, 2.309], [1.539, 2.177, 3.848], [0.0, 7.619, 3.848], [1.539, 6.531, 3.848], [0.0, 3.265, 3.848], [4.618, 2.177, 3.848], [3.079, 7.619, 3.848], [4.618, 6.531, 3.848], [3.079, 3.265, 3.848], [3.076, 4.345, 5.4], [1.539, 1.096, 5.39], [3.084, 0.016, 5.377], [1.539, 5.436, 5.369], [0.002, 4.345, 5.4], [4.618, 1.109, 5.396], [-0.006, 0.016, 5.377], [4.618, 5.426, 5.372], [1.539, 6.548, 6.881], [6.143, 7.599, 6.886], [3.091, 7.599, 6.886], [4.617, 6.51, 6.899], [1.539, 2.148, 6.977], [0.006, 3.243, 6.982], [4.617, 2.168, 6.984], [3.071, 3.243, 6.982], [1.538, 5.493, 8.358], [4.617, 5.412, 8.381], [6.156, 8.643, 8.424], [3.078, 8.643, 8.424], [1.538, 1.031, 8.458], [4.617, 1.096, 8.503], [0.037, 4.457, 8.446], [3.04, 4.457, 8.447], [1.536, 3.584, 10.378], [6.149, 7.997, 10.377], [3.082, 7.997, 10.377], [3.049, 1.725, 10.416], [0.024, 1.725, 10.417], [4.616, 6.059, 10.492], [1.537, 6.126, 10.51], [3.016, 4.171, 10.938], [0.058, 4.171, 10.94], [1.537, 8.536, 11.06], [4.616, 8.497, 11.069], [4.615, 0.969, 12.379], [3.074, 5.318, 12.374], [6.156, 5.318, 12.374], [1.537, 0.957, 12.412], [4.615, 3.407, 12.69], [1.537, 3.412, 12.756], [3.081, 7.754, 12.805], [6.15, 7.754, 12.805], [6.155, 1.495, 13.109], [3.076, 1.495, 13.109], [4.615, 5.835, 13.108], [1.537, 5.852, 13.126], [1.537, 6.948, 14.613], [4.615, 6.95, 14.611], [3.08, 2.605, 14.561], [6.15, 2.605, 14.561], [4.615, 0.697, 14.954], [1.537, 0.696, 14.97], [6.154, 5.041, 14.948], [3.077, 5.041, 14.948], [3.077, 7.481, 15.344], [6.154, 7.481, 15.344], [4.615, 3.129, 15.291], [1.537, 3.127, 15.301], [3.078, 8.585, 16.802], [6.153, 8.585, 16.802], [4.615, 4.239, 16.76], [1.537, 4.238, 16.76], [6.154, 2.325, 17.114], [3.077, 2.325, 17.114], [1.537, 6.682, 17.17], [4.615, 6.678, 17.169], [4.615, 0.412, 17.527], [1.537, 0.407, 17.53], [6.155, 4.773, 17.488], [3.075, 4.773, 17.488]]}}, {"contact_face": "(11-20)", "contact_strains_percent": [6.2, -2.8], "area_angstrom2": 40.2, "formula": "C43B36Si43Zr18", "electron_barrier_eV": 0.76, "hole_barrier_eV": 1.46, "interface_energy_J_per_m2": 3.54, "k_mesh": [6, 4, 1], "largest_force_eV_per_angstrom": 0.104, "relaxation_settled": true, "thickest_mixed_layer_angstrom": 0.0, "contact_atoms": 54, "contact_atoms_over_3.6_angstrom_from_the_semiconductors": 34, "structure_from_the_learned_potential": {"lattice_angstrom": [[3.079, 4.354, 0.0], [-6.157, 4.354, 0.0], [3.078, -0.011, 37.037]], "species": ["Zr", "Zr", "B", "B", "B", "B", "Zr", "B", "B", "B", "Zr", "B", "B", "B", "B", "Zr", "B", "Zr", "C", "C", "Si", "Si", "Si", "Si", "C", "C", "Si", "C", "C", "C", "Si", "Si", "Si", "C", "Si", "C", "Si", "C", "Si", "C", "Si", "C", "Si", "C", "Si", "C", "Si", "C", "Si", "C", "Si", "C", "Si", "C", "Si", "C", "Si", "C", "Si", "C", "Si", "C", "Si", "C", "Si", "C", "Si", "C", "Si", "C", "Si", "C", "Si", "C", "Si", "C", "Si", "C", "Si", "C", "Si", "C", "Si", "C", "C", "Si", "Si", "C", "C", "Si", "Si", "C", "C", "Si", "C", "Si", "C", "C", "Si", "Si", "Si", "Si", "C", "C", "Zr", "B", "Zr", "B", "B", "B", "B", "Zr", "B", "B", "B", "Zr", "B", "B", "B", "B", "Zr", "Zr", "Zr", "Zr", "B", "B", "B", "B", "Zr", "Zr", "B", "B", "B", "B", "Zr", "Zr", "B", "B", "B", "B"], "cartesian_positions_angstrom": [[-0.216, 1.547, -14.654], [-3.3, 3.727, -14.61], [-0.74, 4.104, -14.637], [-2.774, 7.705, -14.626], [0.282, 5.552, -14.625], [-3.8, 6.247, -14.605], [1.328, 3.72, -13.112], [-2.266, 1.933, -13.081], [-1.257, 3.383, -13.063], [-5.355, 4.079, -13.05], [-1.754, 5.906, -13.033], [-4.323, 5.503, -13.029], [-0.704, 4.129, -11.635], [-2.819, 7.648, -11.591], [0.385, 5.498, -11.57], [-0.262, 1.636, -11.54], [-3.851, 6.217, -11.464], [-3.12, 3.655, -11.143], [1.038, 5.755, -10.151], [-4.512, 5.601, -10.119], [-5.519, 4.084, -9.894], [-0.453, 4.631, -9.731], [1.574, 2.228, -8.538], [-1.626, 2.228, -8.517], [-0.032, 3.264, -8.482], [-3.107, 3.293, -8.486], [-1.433, 6.44, -8.404], [-3.003, 7.573, -8.4], [-1.542, 1.072, -6.983], [-4.62, 5.485, -6.97], [-3.097, 4.361, -6.975], [0.022, 0.02, -6.918], [0.0, 4.326, -6.901], [-1.536, 5.402, -6.859], [-1.538, 6.535, -5.375], [-3.086, 3.27, -5.402], [-4.61, 6.532, -5.396], [-3.077, 7.632, -5.384], [-1.548, 2.172, -5.409], [0.005, 3.247, -5.376], [-3.079, 4.354, -3.848], [-1.539, 5.442, -3.848], [-6.157, 4.354, -3.848], [-4.618, 5.442, -3.848], [0.0, 4.354, -3.848], [-1.539, 1.088, -3.848], [-1.539, 6.531, -2.309], [-3.079, 3.265, -2.309], [-4.618, 6.531, -2.309], [-3.079, 7.619, -2.309], [-1.539, 2.177, -2.309], [0.0, 3.265, -2.309], [-3.079, 4.354, -0.77], [-1.539, 5.442, -0.77], [-6.157, 4.354, -0.77], [-4.618, 5.442, -0.77], [0.0, 4.354, -0.77], [-1.539, 1.088, -0.77], [-1.539, 6.531, 0.77], [-3.079, 3.265, 0.77], [-4.618, 6.531, 0.77], [-3.079, 7.619, 0.77], [-1.539, 2.177, 0.77], [0.0, 3.265, 0.77], [-3.079, 4.354, 2.309], [-1.539, 5.442, 2.309], [-6.157, 4.354, 2.309], [-4.618, 5.442, 2.309], [0.0, 4.354, 2.309], [-1.539, 1.088, 2.309], [-1.539, 6.531, 3.848], [-3.079, 3.265, 3.848], [-4.618, 6.531, 3.848], [-3.079, 7.619, 3.848], [-1.539, 2.177, 3.848], [0.0, 3.265, 3.848], [-3.078, 4.359, 5.387], [-1.534, 5.442, 5.394], [-6.159, 4.35, 5.387], [-4.622, 5.443, 5.4], [0.002, 4.349, 5.397], [-1.539, 1.085, 5.376], [-1.538, 2.177, 6.911], [-3.075, 7.6, 6.916], [-3.074, 3.278, 6.923], [-1.53, 6.533, 6.939], [1.531, 2.17, 6.957], [-0.007, 3.267, 6.945], [1.542, 5.4, 8.396], [-3.077, 8.679, 8.443], [-3.054, 4.372, 8.46], [-1.54, 5.485, 8.511], [-4.618, 5.422, 8.527], [-0.019, 4.358, 8.518], [-3.001, 3.215, 9.94], [-1.433, 2.082, 9.943], [-3.11, 7.615, 10.023], [-0.028, 3.288, 10.026], [1.455, 2.224, 10.062], [-1.504, 6.579, 10.082], [2.627, 4.631, 11.269], [-2.437, 4.075, 11.435], [-1.43, 5.593, 11.661], [-5.116, 5.749, 11.693], [-0.041, 3.648, 12.687], [-0.769, 6.206, 13.005], [-3.34, 5.981, 13.081], [0.389, 1.134, 13.111], [-2.818, 3.284, 13.131], [2.378, 4.118, 13.175], [-1.242, 5.494, 14.57], [-1.752, 1.542, 14.572], [-2.273, 4.068, 14.59], [1.825, 3.371, 14.606], [0.815, 1.922, 14.624], [-4.827, 3.71, 14.654], [-0.72, 6.236, 16.147], [0.284, 1.187, 16.168], [-2.772, 3.34, 16.168], [2.34, 4.093, 16.18], [-0.22, 3.716, 16.149], [-3.294, 5.89, 16.193], [-1.759, 1.539, 17.728], [-4.834, 3.714, 17.738], [0.803, 1.908, 17.727], [-2.264, 4.067, 17.724], [1.827, 3.357, 17.728], [-1.238, 5.519, 17.72], [-0.22, 3.716, 19.288], [-3.296, 5.891, 19.289], [2.341, 4.082, 19.29], [-0.726, 6.247, 19.29], [0.288, 1.18, 19.29], [-2.78, 3.344, 19.29], [-1.761, 1.539, 20.849], [-4.836, 3.714, 20.84], [0.802, 1.908, 20.854], [-2.265, 4.067, 20.855], [1.825, 3.357, 20.853], [-1.24, 5.519, 20.86]]}, "structure_relaxed_in_r2scan": {"lattice_angstrom": [[3.079, 4.354, 0.0], [-6.157, 4.354, 0.0], [3.089, -0.012, 37.087]], "species": ["Zr", "Zr", "B", "B", "B", "B", "Zr", "B", "B", "B", "Zr", "B", "B", "B", "B", "Zr", "B", "Zr", "C", "C", "Si", "Si", "Si", "Si", "C", "C", "Si", "C", "C", "C", "Si", "Si", "Si", "C", "Si", "C", "Si", "C", "Si", "C", "Si", "C", "Si", "C", "Si", "C", "Si", "C", "Si", "C", "Si", "C", "Si", "C", "Si", "C", "Si", "C", "Si", "C", "Si", "C", "Si", "C", "Si", "C", "Si", "C", "Si", "C", "Si", "C", "Si", "C", "Si", "C", "Si", "C", "Si", "C", "Si", "C", "Si", "C", "C", "Si", "Si", "C", "C", "Si", "Si", "C", "C", "Si", "C", "Si", "C", "C", "Si", "Si", "Si", "Si", "C", "C", "Zr", "B", "Zr", "B", "B", "B", "B", "Zr", "B", "B", "B", "Zr", "B", "B", "B", "B", "Zr", "Zr", "Zr", "Zr", "B", "B", "B", "B", "Zr", "Zr", "B", "B", "B", "B", "Zr", "Zr", "B", "B", "B", "B"], "cartesian_positions_angstrom": [[-0.231, 1.552, -14.656], [-3.322, 3.736, -14.617], [-0.755, 4.108, -14.637], [-2.789, 7.706, -14.631], [0.264, 5.559, -14.622], [-3.819, 6.257, -14.608], [1.31, 3.713, -13.095], [-2.284, 1.946, -13.071], [-1.288, 3.387, -13.079], [-5.369, 4.086, -13.05], [-1.78, 5.911, -13.006], [-4.335, 5.506, -13.036], [-0.728, 4.138, -11.627], [-2.821, 7.638, -11.584], [0.379, 5.496, -11.552], [-0.28, 1.673, -11.542], [-3.884, 6.241, -11.458], [-3.121, 3.695, -11.115], [1.059, 5.717, -10.141], [-4.516, 5.594, -10.115], [-5.595, 4.119, -9.902], [-0.47, 4.641, -9.72], [1.578, 2.23, -8.53], [-1.606, 2.214, -8.499], [-0.027, 3.269, -8.489], [-3.089, 3.284, -8.496], [-1.431, 6.448, -8.397], [-2.996, 7.579, -8.402], [-1.531, 1.064, -6.977], [-4.612, 5.485, -6.966], [-3.089, 4.366, -6.974], [0.033, 0.016, -6.912], [0.004, 4.324, -6.896], [-1.529, 5.409, -6.859], [-1.535, 6.532, -5.369], [-3.082, 3.27, -5.408], [-4.606, 6.534, -5.394], [-3.069, 7.628, -5.382], [-1.545, 2.171, -5.406], [0.006, 3.248, -5.376], [-3.079, 4.354, -3.848], [-1.539, 5.442, -3.848], [-6.157, 4.354, -3.848], [-4.618, 5.442, -3.848], [0.0, 4.354, -3.848], [-1.539, 1.088, -3.848], [-1.539, 6.531, -2.309], [-3.079, 3.265, -2.309], [-4.618, 6.531, -2.309], [-3.079, 7.619, -2.309], [-1.539, 2.177, -2.309], [0.0, 3.265, -2.309], [-3.079, 4.354, -0.77], [-1.539, 5.442, -0.77], [-6.157, 4.354, -0.77], [-4.618, 5.442, -0.77], [0.0, 4.354, -0.77], [-1.539, 1.088, -0.77], [-1.539, 6.531, 0.77], [-3.079, 3.265, 0.77], [-4.618, 6.531, 0.77], [-3.079, 7.619, 0.77], [-1.539, 2.177, 0.77], [0.0, 3.265, 0.77], [-3.079, 4.354, 2.309], [-1.539, 5.442, 2.309], [-6.157, 4.354, 2.309], [-4.618, 5.442, 2.309], [0.0, 4.354, 2.309], [-1.539, 1.088, 2.309], [-1.539, 6.531, 3.848], [-3.079, 3.265, 3.848], [-4.618, 6.531, 3.848], [-3.079, 7.619, 3.848], [-1.539, 2.177, 3.848], [0.0, 3.265, 3.848], [-3.073, 4.358, 5.384], [-1.529, 5.442, 5.396], [-6.156, 4.351, 5.383], [-4.617, 5.442, 5.4], [0.006, 4.348, 5.396], [-1.536, 1.085, 5.374], [-1.533, 2.172, 6.903], [-3.068, 7.6, 6.914], [-3.064, 3.273, 6.918], [-1.522, 6.534, 6.936], [1.539, 2.17, 6.951], [-0.001, 3.263, 6.949], [1.552, 5.404, 8.394], [-3.07, 8.675, 8.435], [-3.041, 4.366, 8.45], [-1.53, 5.481, 8.506], [-4.605, 5.414, 8.518], [-0.007, 4.361, 8.514], [-2.991, 3.22, 9.938], [-1.426, 2.089, 9.932], [-3.102, 7.619, 10.027], [-0.007, 3.279, 10.035], [1.477, 2.21, 10.039], [-1.497, 6.58, 10.068], [2.611, 4.636, 11.257], [-2.51, 4.112, 11.437], [-1.433, 5.588, 11.651], [-5.094, 5.71, 11.678], [-0.041, 3.687, 12.656], [-0.799, 6.233, 12.994], [-3.352, 6.019, 13.076], [0.384, 1.133, 13.089], [-2.813, 3.275, 13.12], [2.355, 4.129, 13.163], [-1.249, 5.496, 14.57], [-1.773, 1.548, 14.542], [-2.282, 4.076, 14.584], [1.797, 3.378, 14.614], [0.802, 1.935, 14.607], [-4.84, 3.703, 14.63], [-0.732, 6.246, 16.142], [0.272, 1.195, 16.156], [-2.781, 3.342, 16.164], [2.331, 4.098, 16.171], [-0.235, 3.725, 16.151], [-3.301, 5.895, 16.19], [-1.77, 1.542, 17.736], [-4.839, 3.72, 17.745], [0.793, 1.914, 17.734], [-2.273, 4.072, 17.734], [1.814, 3.367, 17.738], [-1.245, 5.522, 17.729], [-0.225, 3.719, 19.31], [-3.306, 5.895, 19.31], [2.336, 4.086, 19.309], [-0.73, 6.252, 19.309], [0.283, 1.185, 19.309], [-2.786, 3.351, 19.309], [-1.769, 1.541, 20.884], [-4.838, 3.72, 20.874], [0.794, 1.914, 20.885], [-2.272, 4.072, 20.885], [1.815, 3.366, 20.881], [-1.244, 5.521, 20.889]]}}], "notes_on_the_results": {"notes": ["the search could add or remove atoms at the chemical potentials given, as if from a reservoir, and the interface energy includes what that gained; had the two crystals been their only source, with pure elements left over, the same cells would give 3.48 J/m², or less if those elements reacted in turn"]}, "run_times": ["structure search with the learned potential PET-MAD, 3 runs (140 to 240 atoms): 686 to 1,107 s each on 16 vCPUs (AMD EPYC, Intel Xeon).", "r²SCAN relaxation in our DFT code, 2 runs (140 to 165 atoms): 103 to 156 s each on 16 vCPUs (Intel Xeon).", "r²SCAN single point in our DFT code (165 atoms): 461 s on 16 vCPUs (Intel Xeon).", "r²SCAN single point in our DFT code (140 atoms): 141 s on 16 vCPUs (Intel Xeon)."]}